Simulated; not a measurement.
{"formula": "Mn(NH3)2F2", "space_group": "C2/m", "property": "electric field gradients and quadrupole couplings", "method": {"name": "r²SCAN+U+rVV10 (U = 1.7 eV on Mn)", "program": "dft", "known_error": "In our tests on 74 crystals, none a known magnet or with a U, 83 quadrupole couplings lay typically 10% from the measured ones, but small ones can be far off, and in four salts with nearly degenerate d orbitals Fe's Mössbauer splittings were mostly 1.6 to 3 times too large."}, "notes": ["The gradients are for atoms at rest. Vzz is the tensor's principal value of largest size. A coupling is the size of eQVzz/h, for the isotope's tabulated quadrupole moment Q (Stone, IAEA, INDC(NDS)-0833, 2021). A site's number counts its element's sites in the structure's order.", "The gradients are those of the magnetic state, whose order, uneven filling of the orbitals or slight distortion can give a site a gradient or an asymmetry that the structure's symmetry forbids. Where it makes a site's atoms differ, the largest is given. An NQR line leaves out the hyperfine field of that order, which would split it.", "Our tests had no ²H, and no ¹⁴N in a molecule. Where water or a CH₃, NH₃ or NH₄ group turns, a measured coupling is an average, and can be far smaller.", "The remaining notes are on the crystal's structure and ground state.", "In our tests on oxides of divalent Mn or Ni, the gap in r²SCAN with a U was mostly too narrow, by up to 1.8 eV.", "r²SCAN+U+rVV10 can choose the wrong magnetic order, or give one to a crystal that really has none."], "caution": "Some of these results are doubtful; see the notes after them.", "values": {"sites": {"Mn": {"Vzz_1e21_V_per_m2": -5.09, "asymmetry": 0.88, "Vzz_axis": "along a (towards a neighbouring N)", "isotope": "55Mn", "quadrupole_coupling_size_MHz": 40.6, "highest_NQR_line_MHz": 11.0}, "N": {"Vzz_1e21_V_per_m2": -6.08, "asymmetry": 0.15, "isotope": "14N", "quadrupole_coupling_size_MHz": 3.01, "highest_NQR_line_MHz": 2.37}, "H1": {"Vzz_1e21_V_per_m2": 3.73, "asymmetry": 0.08, "isotope": "2H", "quadrupole_coupling_size_MHz": 0.258, "highest_NQR_line_MHz": 0.198}, "H2": {"Vzz_1e21_V_per_m2": 3.14, "asymmetry": 0.11, "isotope": "2H", "quadrupole_coupling_size_MHz": 0.217, "highest_NQR_line_MHz": 0.169}, "F": {"Vzz_1e21_V_per_m2": -3.25, "asymmetry": 0.82}}}, "structure": {"cell": {"a": 7.787, "b": 7.002, "c": 3.332, "beta": 99.67}, "sites": [["Mn", "2a", 0, 0, 0], ["N", "4i", 0.289, 0, 0.0699], ["H", "4i", 0.316, 0, 0.7826], ["H", "8j", 0.1479, 0.3831, 0.7912], ["F", "4h", 0, 0.1979, 0.5]], "relaxed_in": "r²SCAN+U+rVV10 (U = 1.7 eV on Mn)", "starting_structure": "a guess, made by putting other elements into another crystal's structure, and relaxing or resizing it with learned potentials"}, "ground_state": {"method": "r²SCAN+U+rVV10", "program": "dft", "energy_above_hull_meV_per_atom": 0, "magnetic_order": "antiferromagnetic"}, "notes_on_the_results": {"notes": ["By Löwdin's projections, Mn's d orbitals hold 5.20 electrons, and dxy + dx²−y² − (dxz + dyz)/2 − dz² is −0.02, with z along the axis of Vzz. These counts move charge from anions to cations, so they compare only between sites with like neighbours, and to about 0.03 electron. A positive imbalance makes Vzz more positive, but uneven p orbitals, which aren't counted, often outweigh it.", "Where the asymmetry is near 1, Vzz's sign and axis say little."]}, "run_times": {"this_property": ["r²SCAN+U+rVV10 single point with electric field gradients (22 atoms, 216 k-points, spin-polarised): 13 s on 16 vCPUs (Intel Xeon).", "r²SCAN+U+rVV10 single point (22 atoms, 216 k-points, spin-polarised): 21 s on 16 vCPUs (Intel Xeon).", "Together these used 9.1 vCPU-minutes."]}}